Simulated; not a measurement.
{"formula": "GaAl3O6", "space_group": "R-3", "property": "refractive index and optical absorption", "method": {"name": "r²SCAN by independent particles, moved to HSE06's gap, without excitons, local fields, phonons or spin–orbit coupling", "program": "dft", "known_error": "In our tests on 54 crystals with direct gaps over 1.2 eV, it missed the refractive index measured below the gap by 3% on average, while Abbe numbers were about a quarter too high, and absorption near the edge was often only half the measured."}, "notes": ["The onsets share the error of HSE06's gap. In our tests on 19 crystals other than halides to which it gave over 6 eV, HSE06 missed the measured gap, mostly an edge of absorption, by 0.65 eV on average, and was usually too narrow.", "The remaining notes are on the crystal's structure and ground state.", "The gap in r²SCAN is typically 20 to 30% too narrow, by our tests."], "structure": {"cell": {"a": 4.816, "c": 26.233}, "sites": [["Ga", "6c", 0, 0, 0.0722], ["Al", "6c", 0, 0, 0.1751], ["Al", "6c", 0, 0, 0.3246], ["Al", "6c", 0, 0, 0.4272], ["O", "18f", 0.0011, 0.3114, 0.1259], ["O", "18f", 0.0115, 0.7051, 0.3746]], "relaxed_in": "r²SCAN", "starting_structure": "an ordered model of a disordered alloy, made by putting other elements into a structure from the Materials Project or the Crystallography Open Database and relaxing it with the learned potential PET-OMat"}, "values": {"refractive_index_at_long_wavelengths": 1.76, "electronic_permittivity": 3.1, "refractive_index_at_589_nm": 1.77, "refractive_index_at_589_nm_by_polarisation": {"across c": 1.78, "along c": 1.76}, "birefringence_at_long_wavelengths": 0.014, "birefringence_at_589_nm": 0.015, "abbe_number": 79, "onset_of_direct_absorption_at_1_per_μm_eV": 6.96, "onset_above_band_gap_eV": 0.07, "onset_of_direct_absorption_at_10_per_μm_eV": 7.55, "direct_absorption_at_589_nm_per_μm": 0, "efficiency_of_an_ideal_solar_cell_0.5_μm_thick_by_direct_absorption_percent": 0.0}, "ground_state": {"method": "r²SCAN", "program": "dft", "energy_above_hull_meV_per_atom": 13, "magnetic_order": "none"}, "notes_on_the_results": {"notes": ["Every transition is moved up by 1.05 eV, which makes the least direct gap 6.93 eV, as in HSE06. The band gap in HSE06 is 6.89 eV, and without phonons nothing is absorbed between the two.", "The transition across r²SCAN's least direct gap, at Γ, is allowed: its Kane energy 2|p|²/m is 4.05 eV, as a mean over polarisations (6.1 across c and 0.00 along c). That is summed over the 2 transitions within about 0.03 eV of the lowest. Another strong transition lies only 0.05 eV higher, and isn't counted.", "The polarisations' onsets lie close together: their spread, from where one reaches 1 per μm to where all do, is 0.03 eV.", "Up to 14 eV, the mean ε₂, smoothed, has peaks of 1.6 at 9.4 eV, 1.8 at 10.4 eV and 4.4 at 12.6 eV."]}, "run_times": {"this_property": ["HSE06 single point with band energies (20 atoms, 32 k-points, bands at 1 k-point): 14 s on 16 vCPUs (AMD EPYC).", "r²SCAN single point with independent-particle optics, 2 runs (20 atoms, 108 k-points): 10 s (1 k-point for the optics, 34 empty bands) and 4.8 min (49 empty bands) on 4 vCPUs (AMD EPYC).", "Together these used 23 vCPU-minutes."]}}